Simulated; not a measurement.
{"defect": "La in place of Si", "place": "3.9 Å from the electrode's outer plane at interface 1, in the amorphous SiO₂", "stack": "amorphous SiO₂ between Mo(110) electrodes with 1.8 more O per nm²", "series": ["La in place of the oxide's cation, in a stack of amorphous SiO₂ between Mo(110) electrodes with 1.8 more O per nm², by its depth", "Impurities in place of the oxide's cation at interface 1, in a stack of amorphous SiO₂ between Mo(110) electrodes with 1.8 more O per nm², by the element", "La in place of the oxide's cation at the interface, for amorphous SiO₂ between electrodes, by the electrode"], "model": "The clean cell has 210 atoms and an area of 112 Å², with sides of 10.3 and 10.9 Å. It repeats the electrode and the oxide with no vacuum, so it's a shorted capacitor with two interfaces, whose outer planes of metal are 19.5 Å apart. The electrode is 5 atomic planes of bcc Mo(110). It has r²SCAN's lattice. The oxide has 2 O atoms beyond its formula for each interface. The learned potential PET-MAD melted the oxide and cooled it over 19 ps to its bulk's density, with springs that kept the electrode whole, the silica fully bonded and the layers from mixing. r²SCAN took the lowest of 2 such stacks, tried 14 local disturbances on it (none of the last round lowered it by over 0.06 eV), and relaxed its atoms and period. It is one model, and a real interface has many structures. A barrier comes from a straight line through the oxide's inner potentials, extended towards the metal, though in a glass they can bend. ", "method": "Plane-wave PAW DFT, with waves that fade out about a cutoff of 510 eV and end at 561, a shifted 2×2×1 k-mesh and 0.2 eV of Gaussian smearing, extrapolated to none. The meta-GGA r²SCAN relaxed all the atoms. The screened hybrid HSE06, the meta-GGA LAK and the GGA PBEsol are single points on its structures. Each functional's last run had a search for lower electronic states, and a free spin unless a note says otherwise. A hybrid gives the oxide the widest gap of these, and is the least suited to the metal. The learned potential PET-MAD relaxed 12 starts at this site. r²SCAN relaxed 3 of the resulting forms. Before r²SCAN's lowest form was chosen, another learned potential relaxed 64 distortions of the best so far, and r²SCAN relaxed 2 of the new forms that it gave. The lattice is the clean stack's. Every formation energy includes r²SCAN's step to a 4×4×1 mesh, which is −0.02 eV. The oxide's band edges are its bulk's in the same functional, lined up by the potential at its inner atoms. A glass's lie in the tails of its bands. The cell is neutral, so any charge on the defect comes from the electrodes, whose Fermi level sets it. Every value is for this cell's 8.9 × 10¹³ defects per cm², with no correction to a lone defect. Inside the oxide that density favours smaller charges, lowers a positive defect's levels and raises a negative one's. No value has vibrations or temperature.", "known_errors": "Against 10 measured barriers for electrons, in stacks with stoichiometric interfaces, HSE06 was 1.34 eV off on average (42% of their size), mostly too low. That failed our check, as it did no better between like cases than predicting no change. Against 8 measured barriers for electrons, in stacks with oxidised interfaces, HSE06 was 0.80 eV off on average (25% of their size), mostly too low. That failed our check, as it did no better between like cases than predicting no change. A defect's shift of the barrier had the measured sign in 9 of 9 cases in HSE06, as a median over sites, though 7 of those medians were under 0.1 eV. No formation energy or size of a shift was checked. Where this model's barriers differ from a real gate's, a defect inside the oxide can take another charge there, and its energy differs by about its charge times that. In r²SCAN, doubling the cell's area (at one k-point) lowered the formation energies of charged defects inside the oxide by 0.07 to 0.21 eV in HfO₂ (four cases, averaging 3.5% of their mean size) and by 0.4 to 0.5 eV in SiO₂ (three, 23%). It moved two in amorphous Al₂O₃ by −0.1 and +0.7 eV, the second of which had rebuilt the small cell's glass, and two at an interface by up to 0.06 eV. A harder search, from other random starts, agreed within 0.02 eV in 22 of 23 sampled cases, and lowered one O vacancy in a glass by 1.4 eV (23%). Both used only PET-MAD. Further starts from another learned potential lowered 5 of 50 cases by over 0.1 eV, by a median of 0.4 eV (19%) and up to 4.8, and the method says whether this case had those. No search annealed, so a lower form can still be missed, above all in a glass.", "notes": ["In r²SCAN the bonding also changed over 5 Å from the defect (Mo7–O154 and Mo11–O122), which is particular to this model, and the bands' shifts include that dipole. Atoms there moved by up to 0.8 Å, so in another cell the energy could differ by half an eV or more."], "conventions": "A formation energy exchanges atoms with double hcp La and Si. A solid element has its r²SCAN structure and no spin, and a hybrid's energy for a metal is a doubtful zero. Edges and peaks count from the Fermi level, and the near atoms' places from the defect, with z rising through the oxide from interface 1 to 2. The barrier runs from the Fermi level to the oxide's conduction edge. The bands' shift fades towards a far electrode because the two are shorted. The barrier's shift follows that of the bands back to the nearer interface, and a positive one raises the electrode's effective work function. A peak is one in the density of Kohn–Sham states on the oxide's atoms near the defect, between −5 and +2.8 eV, and isn't a charge transition level. An orbital of both spins that lay wholly on those atoms would count as two states.", "the_site_in_the_clean_stack_in_r²SCAN": [{"atom": "Si175", "bonds_angstrom": ["O 1.63", "O 1.63", "O 1.66", "O 1.68"], "bader_charge": 3.31}], "electron_barrier_of_the_clean_interface_eV": {"HSE06": 3.04, "LAK": 2.46, "r²SCAN": 2.7, "PBEsol": 2.35}, "agreement_of_the_functionals": {"formation_energy": "the same sign in all, with a spread of 1.08 eV, or 26% of its mean size", "shift_of_the_barrier": "the same sign in all, with a spread of 0.05 eV, or 10% of its mean size"}, "relaxed_structure": {"r²SCAN": {"bonds_angstrom": {"La211": {"O108": 2.2, "O190": 2.24, "O191": 2.26, "O106": 2.7, "O193": 2.74, "O139": 2.97}}, "new_bonds_between_host_atoms_angstrom": {"Mo7–O154": 2.27, "Mo11–O122": 2.47, "Mo76–O193": 2.06, "O106–Si171": 1.62}, "broken_bonds_angstrom": {"O108–Si171": 3.45}, "largest_move_of_a_host_atom_angstrom": {"within 5 Å": 1.64, "beyond": 0.83}, "near_atoms_angstrom": {"La211": [0.0, 0.0, 0.0], "O108": [-0.66, 0.35, 2.07], "O190": [-0.61, 2.12, -0.4], "O191": [2.08, 0.84, 0.28], "O106": [1.69, -1.26, 1.68], "O193": [0.86, -0.4, -2.57], "O139": [-2.11, -1.92, 0.81], "Si150": [2.88, -0.29, 1.02], "Si161": [-1.34, 2.48, -1.74], "O185": [-3.6, 0.17, 0.14], "Si116": [-0.66, 1.1, 3.45], "O201": [-0.17, -3.65, 0.64], "O152": [3.51, -1.28, -0.1], "Mo72": [-0.24, 0.97, -3.77], "Si96": [-3.59, -1.23, 0.94], "Si171": [1.47, -2.2, 2.98], "O110": [-3.01, 2.18, -1.48]}}}, "other_minima_without_the_electronic_search": {"r²SCAN": [{"eV_higher": 0.74, "bonded_to": "six O"}, {"eV_higher": 0.99, "bonded_to": "five O"}]}, "electrons": {"HSE06": {"oxide_edges_nearest_the_defect_in_the_clean_stack_eV": {"valence": -4.45, "conduction": 3.02}, "those_edges_as_the_layer_of_defects_shifts_them_eV": {"valence": -4.37, "conduction": 3.11}, "peaks_that_it_adds_in_that_gap": [{"eV": -3.65, "state": "filled", "states_on_the_near_atoms": 6.4, "mostly_on": ["O191", "O108"]}], "bader_electrons_gained_by_the_electrode": -0.43, "bader_charges": {"La211": 2.24, "O108": -1.55, "O190": -1.54, "O191": -1.53, "O106": -1.68, "O193": -1.25, "O139": -1.67}, "their_changes_from_the_clean_stack": {"O108": 0.11, "O190": 0.13, "O191": 0.12, "O106": -0.03, "O193": 0.26, "O139": -0.01}, "spin_on_the_near_atoms_muB": 0.0, "shift_of_the_oxide's_bands_eV_by_distance_from_that_interface": {"4 Å": 0.08, "8 Å": 0.31, "10 Å": 0.22, "13 Å": 0.09, "16 Å": 0.03}}, "LAK": {"oxide_edges_nearest_the_defect_in_the_clean_stack_eV": {"valence": -3.78, "conduction": 2.44}, "those_edges_as_the_layer_of_defects_shifts_them_eV": {"valence": -3.7, "conduction": 2.52}, "peaks_that_it_adds_in_that_gap": [{"eV": -3.03, "state": "filled", "states_on_the_near_atoms": 6.4, "mostly_on": ["O191", "O108", "O190"]}], "bader_electrons_gained_by_the_electrode": -0.44, "bader_charges": {"La211": 2.21, "O108": -1.56, "O190": -1.54, "O191": -1.54, "O106": -1.7, "O193": -1.26, "O139": -1.69}, "their_changes_from_the_clean_stack": {"O108": 0.12, "O190": 0.15, "O191": 0.14, "O106": -0.03, "O193": 0.27, "O139": -0.01}, "spin_on_the_near_atoms_muB": 0.0, "shift_of_the_oxide's_bands_eV_by_distance_from_that_interface": {"4 Å": 0.07, "8 Å": 0.3, "10 Å": 0.2, "13 Å": 0.08, "16 Å": 0.02}}, "r²SCAN": {"oxide_edges_nearest_the_defect_in_the_clean_stack_eV": {"valence": -3.68, "conduction": 2.69}, "those_edges_as_the_layer_of_defects_shifts_them_eV": {"valence": -3.6, "conduction": 2.76}, "peaks_that_it_adds_in_that_gap": [{"eV": -2.93, "state": "filled", "states_on_the_near_atoms": 6.3, "mostly_on": ["O191", "O108"]}], "bader_electrons_gained_by_the_electrode": -0.42, "bader_charges": {"La211": 2.2, "O108": -1.54, "O190": -1.52, "O191": -1.52, "O106": -1.68, "O193": -1.23, "O139": -1.68}, "their_changes_from_the_clean_stack": {"O108": 0.13, "O190": 0.15, "O191": 0.14, "O106": -0.03, "O193": 0.28, "O139": -0.01}, "spin_on_the_near_atoms_muB": 0.0, "shift_of_the_oxide's_bands_eV_by_distance_from_that_interface": {"4 Å": 0.07, "8 Å": 0.29, "10 Å": 0.21, "13 Å": 0.08, "16 Å": 0.02}}, "PBEsol": {"oxide_edges_nearest_the_defect_in_the_clean_stack_eV": {"valence": -3.3, "conduction": 2.33}, "those_edges_as_the_layer_of_defects_shifts_them_eV": {"valence": -3.23, "conduction": 2.4}, "peaks_that_it_adds_in_that_gap": [{"eV": -2.65, "state": "filled", "states_on_the_near_atoms": 6.0, "mostly_on": ["O191", "O108"]}], "bader_electrons_gained_by_the_electrode": -0.39, "bader_charges": {"La211": 2.12, "O108": -1.49, "O190": -1.47, "O191": -1.47, "O106": -1.64, "O193": -1.17, "O139": -1.63}, "their_changes_from_the_clean_stack": {"O108": 0.13, "O190": 0.16, "O191": 0.14, "O106": -0.03, "O193": 0.28, "O139": -0.01}, "spin_on_the_near_atoms_muB": 0.0, "shift_of_the_oxide's_bands_eV_by_distance_from_that_interface": {"4 Å": 0.07, "8 Å": 0.28, "10 Å": 0.19, "13 Å": 0.07, "16 Å": 0.02}}}, "run_times": ["search of the defect's forms with the learned potential PET-MAD (210 atoms): 234 s on 16 vCPUs (AMD EPYC).", "relaxation with r²SCAN, 7 runs (210 atoms): 91 to 530 s each on 16 vCPUs (AMD EPYC, Intel Xeon).", "single point with r²SCAN, 4 runs (210 atoms): 262 to 1,316 s each on 16 vCPUs (AMD EPYC, Intel Xeon).", "relaxations with a learned potential, and not DFT (210 atoms): 14 s on one shared H100.", "single point with HSE06, 2 runs (210 atoms): 188 to 191 s each on one H200.", "single point with LAK, 2 runs (210 atoms): 1,260 to 1,444 s each on 16 vCPUs (AMD EPYC).", "single point with PBEsol, 2 runs (210 atoms): 340 to 833 s each on 16 vCPUs (AMD EPYC, Intel Xeon)."]}